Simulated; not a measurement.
{"formula": "Rb2GdTmO4", "space_group": "P-3m1", "property": "effective masses", "method": {"name": "r²SCAN without spin–orbit coupling or phonons, as the bare bands' conductivity masses, averaged over each edge's carriers at 300 K", "program": "Our DFT code and BoltzTraP2 26.3.1", "known_error": "We have no test on magnets or on bands as narrow as its holes', whose masses depend strongly on the functional, and whose real carriers often hop as small polarons."}, "notes": ["A carrier's mass is the harmonic mean over directions.", "The distance to the next band is the least at one k-point, among the states within 0.1 eV of the edge.", "The masses are averaged over magnetic domains.", "Spin–orbit coupling on its heavy atoms can change the masses markedly.", "Real 4f levels, which are left out, can lie within the gap, and then take the place of a band edge.", "The moments are held in their order, which a real crystal may have lost at 300 K. Another order, even of nearly the same energy, can halve or double a heavy mass.", "Values are capped at 50 mₑ. A heavier mass is only rough, and the interpolation's noise can make it far too light.", "The remaining notes are on the crystal's structure and ground state.", "Tm is calculated as trivalent, with its 4f electrons held in the core, so their moment and levels are left out. Its PAW file is pslibrary's, regenerated with an added f projector that was set by agreement with VASP.", "Tm's empty 4f level may really lie below the conduction band, and narrow the gap.", "The gap in r²SCAN is usually too narrow, unless a real 4f level lies inside it.", "r²SCAN can choose the wrong magnetic order, or give one to a crystal that really has none."], "structure": {"cell": {"a": 3.474, "c": 13.003}, "sites": [["Rb", "2d", "1/3", "2/3", 0.2529], ["Gd", "1a", 0, 0, 0], ["Tm", "1b", 0, 0, 0.5], ["O", "2d", "1/3", "2/3", 0.5848], ["O", "2d", "1/3", "2/3", 0.9086]], "relaxed_in": "r²SCAN", "starting_structure": "a calculated one from the Open Quantum Materials Database"}, "values": {"electron_mass_mₑ": 0.72, "electron_masses_by_direction_mₑ": {"in the ab plane": 0.7, "along c": 0.76}, "electron_density_of_states_mass_mₑ": 0.96, "effective_density_of_conduction_states_at_300_K_per_cm3": 2.4e+19, "distance_to_the_next_conduction_band_of_its_spin_eV": 0.06, "hole_mass_mₑ": 3.1, "hole_masses_by_direction_mₑ": {"in the ab plane": 2.1, "along c": "over 50"}, "hole_density_of_states_mass_mₑ": 5.1, "effective_density_of_valence_states_at_300_K_per_cm3": 2.9e+20, "distance_to_the_next_valence_band_of_its_spin_eV": 0.01}, "ground_state": {"method": "r²SCAN", "program": "our DFT code", "energy_above_hull_meV_per_atom": 7, "magnetic_order_without_the_4f_moments_of_Tm": "antiferromagnetic"}, "notes_on_the_results": {"notes": ["Holes: 2.10 mₑ in the ab plane and over 110 along c, with a harmonic mean of 3.12. Their density-of-states mass, with all bands and valleys, is 5.08 mₑ. At the edge's own wavevector, the next band of its spin lies 0.07 eV lower. Among the states within 0.1 eV of the edge, that vertical distance falls to about 0.01 eV.", "The magnetic cell is twice as large as the crystal's primitive cell. That folds the bands, so the next band can be the same one, brought from another wavevector."]}, "run_times": {"this_property": ["Our DFT code, r²SCAN single point with band energies, 5 runs (16 atoms, 162 k-points, spin-polarised): from 31 s (bands at 64 k-points) to 67 s (bands at 256 k-points) on 16 vCPUs (Intel Xeon), summing to 4.6 min.", "BoltzTraP2, band interpolation and Boltzmann transport (16 atoms, 22 bands, 551 irreducible k-points): 8 s on 4 vCPUs (AMD EPYC).", "Together these used 74 vCPU-minutes."]}}